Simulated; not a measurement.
{"fragment": "NHN", "formula": "HN2", "face": "Ir(100)", "about": "Part of a network of reactions for the thermal atomic layer deposition of Ir on itself. The slab was cut from the crystal at rev-vdW-DF2's lattice (a = 3.859 Å), and is 7.7 Å thick, with its lowest 60% of atoms held. In rev-vdW-DF2 its surface energy is 22% above that of the lowest face that was tried, (111). In rev-vdW-DF2's tests of this slab with Cl, CO and an adatom, a finer k-mesh than the energies' moved an energy of adsorption by up to 0.009 eV (0.5%), a wider cell (where the site was the same) by 0.02 eV (0.9%), and more held layers by 0.06 eV (3.3%), where the percentages are of those energies' mean size. This face is as it was cut. A real clean Ir(100) takes on a denser, nearly hexagonal top layer, which many adsorbates undo, and which wasn't calculated.", "method": "Plane-wave PAW DFT. rev-vdW-DF2 made the structures and vibrations, from starts that learned potentials proposed, and r²SCAN+rVV10, optB88-vdW and RPBE are single points on those structures. optB88-vdW is close kin to rev-vdW-DF2, so their agreement shows little, and RPBE has no dispersion, so it binds large fragments too weakly. A star marks what is adsorbed. Each fragment is alone in its cell on a clean face, where a film that grows is crowded and rough. Energies are electronic, with no zero-point energy unless they say so. The slab is Ir80, with its lowest 48 atoms held, in a cell of 1.19 nm² by 22.5 Å, with a dipole correction. Its k-mesh is 2×2 shifted for structures and 3×3 shifted for energies, which are extrapolated from a Gaussian smearing of 0.2 eV. Each energy had a search for lower electronic states. rev-vdW-DF2's also tested for a magnet, and the other methods have spin only where it found one. Free molecules and solids were relaxed in rev-vdW-DF2 too, in cells and meshes of their own, and each method has one cutoff for them and the slab. Atoms count as bonded within 1.22 times the sum of their covalent radii plus 0.1 Å, and hollows of different stacking aren't told apart. Wavenumbers are with the slab held still, so by the reduced mass the stretch of a bond to one of its atoms is too low, by up to about half where that atom is much the lighter.", "search": "The learned potential PET-MAD relaxed 40 starts, which were made by docking it at random sites. It then tried 16 changes to the lowest. Another learned potential relaxed 96 more starts. DFT relaxed 2 of the proposed structures.", "known_errors": ["Against 9 binding energies of H, O and small molecules on Ru, Rh and Ir, derived from measurements, the mean absolute error was 0.33 eV (29% of the mean size) in rev-vdW-DF2, 0.49 (43%) in r²SCAN+rVV10, 0.33 (29%) in optB88-vdW and 0.29 (25%) in RPBE. In rev-vdW-DF2, all of them were too strong. RPBE's error is mostly that of NH₃ and two alkanes, which it binds too weakly or not at all. In rev-vdW-DF2, 7 differences between them of over 0.2 eV (0.61 on average) were 25% off, and 100% had the right sign. So rev-vdW-DF2 missed our pass mark (0.2 eV and 25%, with differences under 50% off and 85% right in sign). Trends between faces are barely tested. No measured case had a halogen, a precursor or a large ligand, or was on Mo or a compound.", "A random 75 early fragments were searched again, about three times as hard and from another seed. In rev-vdW-DF2 that found a state over 0.1 eV lower (3% of a mean formation energy) in 6 of them, by at most 0.8 eV. The larger ones among them had had about 50 to 65 starts on PET-MAD, where later ones have 112."], "first_starts_that_became_something_else_on_PET-MAD": {"N2* + H*": 7}, "formation_energy_eV": {"reaction": "2 NH3(g) → NHN* + 2.5 H2(g)", "rev-vdW-DF2": 0.74, "r²SCAN+rVV10": 0.84, "optB88-vdW": 0.75, "RPBE": 1.62, "range": "0.88 eV, 89% of their mean size (0.10 eV without RPBE)", "signs": "agree"}, "in_rev-vdW-DF2": {"bonded": "N to 2 Ir (×2)", "bonds_to_the_slab_Å": {"N1–Ir(s)": [1.99, 1.99], "N2–Ir(s)": [2.08, 2.08]}, "own_bonds_Å": {"N1–N2": 1.42, "N2–H3": 1.03}, "bader_charge_e": -0.72, "bader_charges_e": {"N1": -0.49, "N2": -0.64, "H3": 0.42}, "work_function_eV": {"clean": 5.81, "with_it": 5.46}, "d_band_centre_of_the_bonded_atoms_when_clean_eV": -2.02, "largest_move_of_a_slab_atom_Å": 0.12, "wavenumbers_cm-1": "325 401 435 519 550 718 832 1201 3336", "poses_and_their_eV_above_it_on_the_structures_mesh": [["N to 2 Ir (×2)", 0.0], ["N to 2 Ir (×2)", 0.58]], "structure_Å": "N1 0.00 0.00 1.37; N2 0.00 1.42 1.43; H3 0.00 1.75 2.40; Ir(s) -1.41 -0.63 0.11; Ir(s) 1.41 -0.63 0.11; Ir(s) -1.41 2.12 0.07; Ir(s) 1.41 2.12 0.07"}, "run_times": ["a search for a fragment's poses with the learned potential PET-MAD (83 atoms): 198 s on 16 vCPUs (AMD EPYC).", "relaxations with a learned potential, and not DFT (83 atoms): 6 s on one shared H100.", "rev-vdW-DF2 relaxation of a slab, 3 runs (80 to 83 atoms): 58 to 97 s each on 16 vCPUs (AMD EPYC, Intel Xeon).", "rev-vdW-DF2 single point on a slab, with a search for lower electronic states, 3 runs (80 to 83 atoms): 42 to 676 s each on 16 vCPUs (AMD EPYC, Intel Xeon).", "r²SCAN+rVV10 single point on a slab, with a search for lower electronic states, 2 runs (80 to 83 atoms): 184 to 198 s each on 16 vCPUs (AMD EPYC).", "optB88-vdW single point on a slab, with a search for lower electronic states, 2 runs (80 to 83 atoms): 60 to 99 s each on 16 vCPUs (AMD EPYC, Intel Xeon).", "RPBE single point on a slab, with a search for lower electronic states, 2 runs (80 to 83 atoms): 48 to 84 s each on 16 vCPUs (AMD EPYC, Intel Xeon).", "rev-vdW-DF2 force constants of an adsorbate by finite differences in the DFT code (83 atoms): 372 s on 16 vCPUs (AMD EPYC)."]}